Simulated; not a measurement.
{"property": "binding of a point defect to a dislocation", "host": "AlP", "host_structure": "zinc-blende", "dislocation": "30° Shockley partial", "burgers_vector": "1/6⟨112⟩, 2.24 Å long", "line": "⟨110⟩", "glide_plane": "{111}", "core": "Al core", "form": "glide set, with its core atoms paired along the line", "defect": "Al vacancy", "series": ["Substitutes for Al, and its vacancy, at the 30° Shockley partial (Al core) in AlP, by defect", "Al vacancy at the dislocations of AlP, by dislocation"], "definition": "The defect's energy in the perfect crystal less that at its best place found at the core, each over the same cell without it, so that a positive value means attraction. The defect is defined by the atoms added and removed, and may take any shape. The main value has the Fermi level 55% of the way up each method's own gap, which is about as near to the middle as the clean cores stay neutral in HSE06, and on each side the charge that HSE06 makes stable there, among those found. The cores' own bands keep their filling.", "cell": "A periodic cell of 576 atoms, 15.5 Å long along the line, has two straight dislocations of opposite sign, joined by a ribbon of intrinsic stacking fault. Each lies 19 Å from the nearest other, and the cell was strained to cancel its mean stress, except along the line. The two cores are chemically unlike, and can carry opposite charges, which shifts each one's electrostatic potential. One dislocation takes the defect.", "method": "Plane-wave PAW DFT in our DFT code, at 0 K, with no vibrations or spin–orbit coupling. Every run has a cutoff of 330 eV (the middle of its fade, and below the program's default for many elements) and Gaussian smearing of 0.01 eV. r²SCAN relaxed the structures, at its own lattice. The values in HSE06 and a dielectric-dependent r²SCAN hybrid (13.6% exact exchange, which is 1/ε∞ in r²SCAN) are single points on those. Each supercell's energy follows our DFT code's search for lower electronic states, magnetic ones included. The reference is a perfect supercell of 576 atoms with the same length along the line. Forces are under 0.02 eV/Å, at the k-point (¼, ¼, ¼). Charged cells have Kumagai and Oba's correction, with r²SCAN's static permittivity (a mean of 9.5), and the two cells are aligned by the potential at the atoms farthest from the cores. A charge counts only where our own test finds its carriers bound to the defect, and not spread through the cell or along a core. A carrier that only a hybrid's own relaxation would trap is missed.", "search": "At the core the learned potential PET-MAD made 62 relaxations, from unlike sites and from random leaps. At each charge of the main search another learned potential relaxed 42 starts. In 160 more in all, a neighbour had filled the vacancy. DFT relaxed 35 structures: the lowest of those and some sites picked for their strain or bonding, and at other charges its own lowest. The perfect crystal was searched likewise, with 19 in DFT.", "known_errors": "This kind of calculation missed its small check against measurements. In Si, r²SCAN binds neutral O 44% and neutral B 90% more strongly than measured, and neutral Au 53% more weakly, though measurements average over sites. A weaker check of sites, mostly against images of nitride alloys, passed with 9 of 10: in eight cases in GaN, AlN and diamond (four from one experiment) r²SCAN puts the solute on the observed side of the core, as its size alone would, and in GaN it picks the dislocation that gathers more Al, but not the one that gathers more Mg. Binding energies in other hosts, and the charge levels, are unchecked. In 15 repeats, a cell with 1.8 times the atoms changed r²SCAN's binding by 0.025 eV (3%) on average, and by up to 0.08 eV (20%) for a charged dopant in GaAs. In 5, a longer line changed it by 0.016 eV (1%) on average. In 29 random cases, two searches from different seeds, one twice as wide and neither with exchanges of atoms, gave main values within 0.05 eV in 25. For a vacancy and an interstitial in SiC they differed by 0.6 and 0.7 eV (19 and 66%). In 6 cases the energy at some charge differed by over 0.1 eV, so the other charges and the levels are less sure. On 67 bindings in 14 semiconductors, r²SCAN in VASP differed by 0.024 eV (2%) on average, and at most by 0.18 eV (43%), for Cu in InP. That leaves out five in which VASP ended in another spin state, and those in which it gave no value. In 58 tests of r²SCAN, PBEsol and RPBE on small cells, these settings gave forces within 0.5% of those at 600 eV with the default cores.", "doubts": ["A charged defect's binding here includes the electrostatic potential of a charged line, which depends on the distance to the other core, and in a real crystal on its screening.", "Some of these results are doubtful; see the notes after them."], "charge": {"at_the_core": 1, "in_the_perfect_crystal": 1}, "binding_energy_eV": {"r²SCAN": 3.89, "HSE06": 3.71, "dielectric-dependent r²SCAN hybrid": 4.0}, "agreement": "All find attraction. They span 0.29 eV, or 8% of their mean size.", "by_charge": {"+3": {"r²SCAN at the core": "leaves holes in a band", "r²SCAN in the perfect crystal": "1 P at 2.32 Å from the defect's middle, 0.0 μB"}, "+2": {"r²SCAN at the core": "3 P + 1 Al at 1.94–2.55 Å from the defect's middle, 1.0 μB, but not stable while the clean core is neutral, so the core itself may hold these carriers", "r²SCAN in the perfect crystal": "1 P + 3 Al at 2.35–2.55 Å from the defect's middle, 1.0 μB"}, "+1": {"r²SCAN at the core": "3 P + 1 Al at 1.97–2.42 Å from the defect's middle, 0.0 μB", "r²SCAN in the perfect crystal": "3 Al + 1 P at 2.11–2.41 Å from the defect's middle, 0.0 μB", "binding_eV": {"r²SCAN": 3.89, "HSE06": 3.71}}, "0": {"r²SCAN at the core": "3 P + 1 Al at 1.99–2.64 Å from the defect's middle, 1.0 μB", "r²SCAN in the perfect crystal": "4 P at 2.37–2.39 Å from the defect's middle, 3.0 μB", "binding_eV": {"r²SCAN": 3.38}}, "−1": {"r²SCAN at the core": "3 P at 2.02–2.12 Å from the defect's middle, 0.0 μB", "r²SCAN in the perfect crystal": "4 P at 2.27–2.32 Å from the defect's middle, 2.0 μB", "binding_eV": {"r²SCAN": 2.83, "HSE06": 3.0}}, "−2": {"r²SCAN at the core": "changes the other dislocation's bonds, probably by passing carriers to it", "r²SCAN in the perfect crystal": "4 P at 2.22–2.42 Å from the defect's middle, 1.0 μB"}, "−3": {"r²SCAN at the core": "changes the other dislocation's bonds, probably by passing carriers to it", "r²SCAN in the perfect crystal": "4 P at 2.22–2.23 Å from the defect's middle, 0.0 μB"}}, "charge_levels": {"about": "Transitions between the charges that count, in eV above the perfect crystal's valence edge, so with no shallow, hydrogen-like ones. HSE06 has only the charges that r²SCAN makes stable, or nearly so, in or near its gap, at the core or in the crystal. The core's are given only within the window in which the clean core stays neutral, as judged by the clean array's bands and by opening a bond to trap two carriers. Here it's narrowed by a deeper trap, which separate runs found by relaxing a guest's charged form without the guest.", "r²SCAN": {"crystal's_gap": 1.92, "in_the_perfect_crystal": {"+3/+1": 0.42, "+1/−1": 0.95, "−1/−2": 1.09, "−2/−3": 1.52}, "window": [1.04, 1.85], "at_the_core": {"+1/−1": 1.48}, "binding_eV_with_the_Fermi_level_at_the_window's_ends": [3.71, 1.74]}, "HSE06": {"crystal's_gap": 2.28, "in_the_perfect_crystal": {"+3/+1": 0.71, "+1/−2": 1.35, "−2/−3": 1.74}, "window": [1.26, 2.28], "at_the_core": {"+1/−1": 1.75}, "binding_eV_with_the_Fermi_level_at_the_window's_ends": [3.71, 1.44]}}, "structures_in_r²SCAN": {"about": "Of the main states. Atoms are given in Å from the middle of the defect, with z along the line, and at the core y normal to {111}. The crystal's nearest neighbours are 2.37 Å apart.", "clean_core": {"period_ang": 7.75, "in_7.75_ang_of_line": {"rings_of_3_4_5_or_7_atoms": {"5": 3}, "atoms_without_their_four_usual_neighbours": {"Al bonded to 1 Al and 3 P": 2}}, "shortest_and_longest_bonds_ang": {"Al–P": [2.32, 2.46], "Al–Al": [2.59, 2.59]}, "least_and_greatest_bond_angle_deg": [87, 127]}, "at_the_core": {"ang_from_the_core's_middle": 0.6, "side": "the extra half-plane's (compressed)", "clean_site's_Voronoi_volume_percent_over_the_crystal's": 4.0, "clean_site's_neighbours": {"Al": 1, "P": 3}, "electron's_potential_energy_at_the_clean_site_over_the_far_atoms'_eV": 0.92, "nearest_atoms": "3 P + 1 Al at 1.97–2.42 Å from the defect's middle", "ang_off_its_site": 1.26, "host_atoms_that_moved_over_0.3_bonds": 2, "moment_added_to_the_cell_muB": 0.0, "charge_correction_eV": 0.08, "atoms": ["P 1.74 -0.90 -0.26", "P 0.05 2.08 0.69", "Al 0.35 -0.09 -2.36", "P -1.67 -0.90 1.52", "Al -2.87 -0.15 -0.55", "P -1.82 -0.99 -2.52", "Al -1.00 3.05 -1.11", "Al 2.95 -0.16 1.80", "Al -0.27 -0.10 3.62", "Al 2.16 2.99 0.43", "Al 1.73 -3.29 -0.29", "P 0.09 2.18 -3.06", "Al 3.29 -0.26 -1.89", "Al -1.68 -3.28 1.49", "P -3.19 2.17 -0.98", "Al -1.06 3.03 2.51", "P -0.54 -4.10 -0.44", "P 3.37 2.12 -1.51"]}, "in_the_perfect_crystal": {"nearest_atoms": "3 Al + 1 P at 2.11–2.41 Å from the defect's middle", "moment_added_to_the_cell_muB": 0.0, "charge_correction_eV": 0.08, "shape": "An atom of the other element has filled the vacancy, which leaves an antisite and a vacancy of that element.", "atoms": ["Al -0.88 0.62 1.82", "Al 2.04 0.64 0.16", "Al 0.08 -2.15 0.15", "P -1.14 0.80 -1.97", "P -3.21 0.00 1.86", "P -1.07 3.03 1.86", "P 3.23 0.00 -1.84", "P 1.08 -3.05 -1.84", "P 2.16 3.04 0.01", "P -2.15 -3.05 0.01", "P -0.13 0.09 -3.86", "P -1.18 3.06 -2.05", "P -3.28 0.09 -2.05", "P 0.04 -0.03 3.90", "P 1.15 -3.15 2.00", "P 3.36 -0.03 2.00"]}}, "notes_on_the_results": {"doubts": ["Atoms over two bonds from the defect moved by up to 0.6 Å, so the core has shifted or been rebuilt, and the value holds for one defect in each 15 Å of line.", "In HSE06 the clean cell would itself take up charge at that Fermi level, so the neutral line isn't the true reference there."]}, "run_times": ["r²SCAN relaxation of the host alone in the dipole's cell, with a search for lower electronic states, in our DFT code (576 atoms): 26 s on one H100.", "a search of a defect's sites and shapes, with the learned potential PET-MAD, 2 runs (576 atoms): 182 to 294 s each on 16 vCPUs (AMD EPYC 9755).", "r²SCAN relaxation of the defect in the dipole's cell, with a search for lower electronic states, in our DFT code, 35 runs (575 atoms): 24 to 127 s each on one H100.", "relaxations with a learned potential, and not DFT, 24 runs (575 atoms): 3 to 12 s each on one shared H100.", "HSE06 single point of the defect in the dipole's cell, with a search for lower electronic states, in our DFT code, 3 runs (575 atoms): 46 to 58 s each on one H100.", "HSE06 single point of the host alone in the dipole's cell, with a search for lower electronic states, in our DFT code (576 atoms): 45 s on one H100.", "r²SCAN relaxation of carriers that the clean core traps, in the dipole's cell, with a search for lower electronic states, in our DFT code, 2 runs (576 atoms): 24 to 43 s each on one H100.", "HSE06 single point of carriers that the clean core traps, in the dipole's cell, with a search for lower electronic states, in our DFT code (576 atoms): 45 s on one H100.", "dielectric-dependent r²SCAN hybrid single point of the defect in the dipole's cell, with a search for lower electronic states, in our DFT code (575 atoms): 64 s on one H100.", "dielectric-dependent r²SCAN hybrid single point of the host alone in the dipole's cell, with a search for lower electronic states, in our DFT code (576 atoms): 65 s on one H100.", "r²SCAN relaxation of the host alone in the perfect supercell, with a search for lower electronic states, in our DFT code (576 atoms): 24 s on one H100.", "r²SCAN relaxation of the defect in the perfect supercell, with a search for lower electronic states, in our DFT code, 19 runs (575 atoms): 30 to 154 s each on one H100.", "HSE06 single point of the defect in the perfect supercell, with a search for lower electronic states, in our DFT code, 6 runs (575 atoms): 44 to 86 s each on one H100.", "HSE06 single point of the host alone in the perfect supercell, with a search for lower electronic states, in our DFT code (576 atoms): 44 s on one H100.", "dielectric-dependent r²SCAN hybrid single point of the defect in the perfect supercell, with a search for lower electronic states, in our DFT code (575 atoms): 66 s on one H100.", "dielectric-dependent r²SCAN hybrid single point of the host alone in the perfect supercell, with a search for lower electronic states, in our DFT code (576 atoms): 68 s on one H100."]}